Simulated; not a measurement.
{"formula": "KMgTiCl6", "space_group": "C2/c", "property": "a calculation that gave no result", "of": {"calculation": "magnetocrystalline anisotropy", "settings": {"functional": "r2SCAN", "self-consistent": false}}, "method": {"name": "magnetocrystalline anisotropy, for the crystal as relaxed in r²SCAN+U+rVV10 (U = 1.4 eV on Ti)", "program": "dft"}, "notes": ["The remaining notes are on the crystal's structure and ground state.", "The crystal's structure is within 0.1 Å of space group P-31c.", "In our tests on five chlorides and bromides, the gap in r²SCAN with a U was up to 1.5 eV too narrow.", "r²SCAN+U+rVV10 can choose the wrong magnetic order, or give one to a crystal that really has none.", "A U can give moments to a compound with one d electron that really has none, as it does the metal SrVO₃, and VO₂, whose ions really pair.", "With a U, an order of the d orbitals can distort a crystal far more than it really does."], "caution": "The crystal's structure or ground state is in some doubt; see the notes after the results.", "structure": {"cell": {"a": 6.419, "b": 11.102, "c": 13.423, "beta": 90.18}, "sites": [["K", "4a", 0, 0, 0], ["Mg", "4e", 0, 0.3298, 0.25], ["Ti", "4e", 0, 0.6657, 0.25], ["Cl", "8f", 0.1297, 0.4985, 0.8536], ["Cl", "8f", 0.1789, 0.1876, 0.8539], ["Cl", "8f", 0.1903, 0.184, 0.3558]], "relaxed_in": "r²SCAN+U+rVV10 (U = 1.4 eV on Ti)", "starting_structure": "a calculated one from the Alexandria database"}, "ground_state": {"method": "r²SCAN+U+rVV10", "program": "dft", "energy_above_hull_meV_per_atom": 3, "magnetic_order": "ferromagnetic", "kind_of_order_is_decided_in_this_method": false}, "notes_on_the_results": {"notes": ["The anisotropy is not settled, since second variation couldn't be solved, and self-consistent runs alone aren't made for an order of so low a symmetry. The finest k-mesh has 30 points, with a smearing of 0.05 eV.", "The remaining notes are on the crystal's structure and ground state.", "The crystal's relaxation began in space group P-31c with 18 atoms in the primitive cell, and didn't keep that symmetry.", "The magnetic order is undecided, since the lowest states are too close to rank with confidence."]}, "run_times": {"this_calculation": ["r²SCAN single point with force-theorem magnetic anisotropy, stopped by an error (18 atoms, 24 k-points, spin-polarised): 66 s on 16 vCPUs (Intel Xeon).", "r²SCAN single point (18 atoms, 24 k-points, spin-polarised): 58 s on 4 vCPUs (Intel Xeon).", "r²SCAN single point (18 atoms, 30 k-points, spin-polarised): 28 s on 16 vCPUs (Intel Xeon).", "pymatgen, Ewald sums of magnetic dipoles: 1 s on 4 vCPUs (AMD EPYC).", "Together these used 29 vCPU-minutes."]}}